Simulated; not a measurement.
{"formula": "CaB4O7", "space_group": "Pmn2_1", "property": "spontaneous polarisation and its reversal", "method": {"name": "r²SCAN, by the Berry phase along a path from a relaxed non-polar structure, at 0 K", "program": "The DFT code, with our own scripts for that structure, the path, the branch and the barrier", "known_error": "No measurement tests this route's polarisation, but those of 22 ferroelectric phases were typically 28% from the measured ones in our tests."}, "notes": ["The polarisation by this route is the change from the reference, a non-polar structure halfway to the reversed crystal, on the one branch that the Berry phase follows over 11 points of a path from there to the crystal, which are interpolated and not relaxed. It is the charge that this route carries, and one that moves other atoms, or turns whole molecules, can give another size or the opposite sign.", "The reference was relaxed with its symmetry held, and is given with its own axes, origin and order of sites.", "The shifts of the crystal's sites run from the reference to the crystal, and are measured from the mean of the O atoms.", "The ideal field comes from the path's steepest slope of the energy against the polarisation, with the whole crystal turning over at once. Real crystals switch at far lower fields, by moving the walls between domains, if they don't break down first.", "References were sought only in the crystal's primitive cell. An antipolar order that needs a larger cell wasn't tried, and could lie far lower, even below the crystal.", "The remaining notes are on the crystal's structure and ground state.", "A real form can lie above another if it is made at high pressure or temperature. DFT can also misrank two forms, as r²SCAN puts rutile above anatase, and hcp Co above bcc.", "The gap in r²SCAN is typically 20 to 30% too narrow, by our tests."], "caution": "Some of these results are doubtful; see the notes after them.", "values": {"spontaneous_polarisation_μC_per_cm2": null, "switching_barrier_upper_bound_meV_per_atom": 196, "polar_well_depth_upper_bound_meV_per_atom": 114, "ideal_switching_field_upper_bound_MV_per_cm": 92.7, "polarisation_by_this_route_μC_per_cm2": 117, "its_components_along_the_axes_μC_per_cm2": {"c": -117}, "quanta_between_branches_μC_per_cm2": {"c": 34.7}, "shifts_along_the_polarisation_Å": {"Ca": 0.52, "B1": 0.55, "B2": 0.45, "O1": 0.08, "O2": -0.12, "O3": 0.22, "O4": -0.14}, "reference_band_gap_eV": 5.98, "reference_energy_above_the_crystal_meV_per_atom": 114, "reference_structure": {"space_group": "Pmmn", "origin_choice": 2, "cell": {"a": 5.375, "b": 10.194, "c": 4.261}, "sites": [["Ca", "2a", 0.25, 0.25, 0.2222], ["B", "4e", 0.25, 0.0019, 0.8025], ["B", "4e", 0.25, 0.6273, 0.3119], ["O", "2b", 0.25, 0.75, 0.1778], ["O", "4e", 0.25, 0.1234, 0.7008], ["O", "4e", 0.25, 0.5164, 0.1306], ["O", "4e", 0.25, 0.615, 0.6315]]}}, "structure": {"cell": {"a": 10.583, "b": 4.367, "c": 4.191}, "sites": [["Ca", "2a", 0, 0.1952, 0], ["B", "4b", 0.1205, 0.673, 0.4934], ["B", "4b", 0.2493, 0.8218, 0.0163], ["O", "2a", 0, 0.7831, 0.6033], ["O", "4b", 0.1336, 0.7229, 0.153], ["O", "4b", 0.1378, 0.3522, 0.5706], ["O", "4b", 0.2251, 0.8629, 0.6572]], "relaxed_in": "r²SCAN", "starting_structure": "a calculated one from the Materials Project"}, "ground_state": {"method": "r²SCAN", "program": "dft", "energy_above_hull_meV_per_atom": 6, "magnetic_order": "none"}, "notes_on_the_results": {"notes": ["The polarisation is given as this route's and not as the crystal's, since the route breaks covalent bonds of B and O, and so doesn't show that a field could reverse the crystal.", "The path has a hump, 45% of the way from the crystal to the reference. It may be far smaller or absent on a better path, and another route could be easier. Without the hump, the barrier would be the reference's own height.", "The path has a gap at every point that was calculated.", "Another reference, in space group Pmmm, lies 497 meV per atom above the crystal. Its unrelaxed path's barrier is 497 meV per atom. It gives the same polarisation.", "Another reference, in space group I4/mmm, lies 631 meV per atom above the crystal. Its unrelaxed path's barrier is 631 meV per atom. It gives the same polarisation.", "Each possible reference was also relaxed in a learned potential, PET-OMat, and where that ended far from DFT's, DFT relaxed the potential's structure too. No value here is the potential's.", "The remaining notes are on the crystal's structure and ground state.", "The crystal lies 6 meV per atom above another structure of this formula, one from the Materials Project in space group P2_1/c."]}, "run_times": {"this_property": ["r²SCAN relaxation, 3 runs (24 atoms): from 37 s (168 k-points, 2 steps) to 6.7 min (60 k-points, 20 steps) on 4 vCPUs (Intel Xeon), summing to 8.2 min.", "r²SCAN relaxation, 5 runs (24 atoms): from 4 s (75 k-points, 2 steps) to 1.7 min (60 k-points, 19 steps) on 16 vCPUs, summing to 3.1 min.", "r²SCAN single point, 2 runs: 8 s (12 atoms, 288 k-points) and 17 s (24 atoms, 144 k-points) on 4 vCPUs (Intel Xeon).", "The learned potential PET-OMat, relaxation of the possible references (24 atoms, 3 references): 21 s on 4 vCPUs (AMD EPYC).", "r²SCAN single point with band energies, 6 runs: from 4 s (12 atoms, 75 k-points, bands at 3 k-points) to 45 s (24 atoms, 48 k-points, bands at 79 k-points) on 4 vCPUs (Intel Xeon), summing to 1.8 min.", "r²SCAN single point with band energies, 2 runs (24 atoms, 48 k-points): 6 s (bands at 19 k-points) and 9 s (bands at 109 k-points) on 16 vCPUs (AMD EPYC).", "r²SCAN single point with Berry-phase polarisation, 28 runs (24 atoms, 108 k-points): 44 s to 4.5 min each on 4 vCPUs (Intel Xeon), summing to 48 min.", "r²SCAN single point with Berry-phase polarisation, 12 runs (24 atoms, 108 k-points): 21 to 34 s each on 16 vCPUs, summing to 5.6 min.", "Together these used 6.3 vCPU-hours."]}}